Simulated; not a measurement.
{"formula": "SnV2O6", "space_group": "P-31m", "property": "surface energy and work function", "of": {"face": "(0 0 0 1)", "termination": "half a plane of Sn, with 3 O at 1.21 Å beneath it as cut"}, "method": {"name": "r²SCAN on a slab", "program": "dft", "known_error": "In our r²SCAN tests on four faces of Fe and Ni, work functions were 0.25 to 1.0 eV too low, and Fe's mean surface energy matched measurement; other magnets' are untested."}, "notes": ["The slab was started in the crystal's magnetic order, and no other was tried at the face.", "The surface stress is rough: in our test on one face of a metal, it went from 0.8 to 1.9 N/m with the mesh and the thickness.", "The moments are sizes, for each element's outermost atoms, however deep those lie. Each is within a sphere whose radius is about 0.4 of its atom's shortest bond, so a change in that bond at the face changes the value by that alone.", "The cut leaves half of one plane on each side, and a face that ends in a whole plane can have very different values.", "The cut breaks 14.6 Sn–O (2.07 Å) bonds per nm², for the two new faces together.", "The slab is bare and stoichiometric. A learned potential (PET-OMat) chose its cut and starting positions, from which r²SCAN relaxed it. A reconstruction may have been missed, and no other thickness was tried.", "The values leave out spin–orbit coupling.", "The remaining notes are on the crystal's structure and ground state.", "Without a U, r²SCAN can turn an insulating oxide or halide with moments into a metal.", "r²SCAN can give a metal moments that are too large, or that the real one lacks, and can choose the wrong order."], "caution": "The crystal's structure or ground state is in some doubt; see the notes after the results.", "values": {"surface_energy_J_per_m2": 0.6, "work_function_eV": 5.03, "tensile_surface_stress_averaged_over_directions_N_per_m": -1.9, "outer_atoms_move_out_from_slab_middle_A": {"Sn": -0.08}, "moment_within_spheres_of_topmost_atoms_μB": {"V": {"least": 0.11, "greatest": 0.62}}, "their_moment_within_spheres_in_the_crystal_μB": {"V": 0.77}}, "structure": {"cell": {"a": 4.873, "c": 4.545}, "sites": [["Sn", "1a", 0, 0, 0], ["V", "2d", "1/3", "2/3", 0.5], ["O", "6k", 0.3454, 0, 0.2658]], "relaxed_in": "r²SCAN", "starting_structure": "a calculated one, made by putting other elements into a structure from the Materials Project or the Crystallography Open Database and relaxing it with the learned potential PET-OMat", "slab": {"atoms": 54, "thickness_A": 13.6, "surface_cell": {"a": 4.86, "b": 8.46, "gamma": 90.0}}}, "ground_state": {"method": "r²SCAN", "program": "dft", "energy_above_hull_meV_per_atom": 52, "magnetic_order": "ferromagnetic"}, "notes_on_the_results": {"notes": ["Another cut of this face gives 0.74 J/m², as the mean of its two sides.", "The remaining notes are on the crystal's structure and ground state.", "A distortion to a lower symmetry strains the crystal by up to 1.2% and shifts atoms by up to 0.06 Å, which is averaged out in the structure that is given."]}, "run_times": {"this_property": ["The learned potential PET-OMat, first guess at the structure, which DFT may not use (18 atoms): 8 s on 4 vCPUs (AMD EPYC).", "The learned potential PET-OMat, screening and relaxations of candidate slabs, 4 runs: from 60 s (at most 96 atoms, 1 face) to 5.7 min (at most 165 atoms, 5 faces) on 16 vCPUs (AMD EPYC), summing to 11 min.", "r²SCAN relaxation in a fixed cell (108 atoms, 16 k-points, spin-polarised, cell with vacuum, 13 steps): 22 s on one H100 GPU.", "r²SCAN relaxation in a fixed cell, 4 runs (spin-polarised, cell with vacuum): from 2.0 min (36 atoms, 48 k-points, 8 steps) to 13 min (108 atoms, 16 k-points, 12 steps) on 16 vCPUs (AMD EPYC), summing to 23 min.", "r²SCAN single point, 7 runs (spin-polarised): from 96 s (18 atoms, 1,188 k-points) to 11 min (108 atoms, 36 k-points, cell with vacuum) on 16 vCPUs (AMD EPYC), summing to 28 min.", "r²SCAN single point (18 atoms, 1,260 k-points, spin-polarised): 6 s on one H100 GPU.", "r²SCAN single point with band energies, 2 runs (spin-polarised, cell with vacuum): 4.0 min (54 atoms, 84 k-points, bands at 22 k-points) and 8.9 min (108 atoms, 36 k-points, bands at 14 k-points) on 16 vCPUs (AMD EPYC).", "Together these used 20 vCPU-hours and 27 s of an H100.", "These runs were for 5 cuts of its faces together."]}}